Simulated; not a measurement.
{"formula": "ErWO4Br", "space_group": "P-1", "property": "band gap", "method": {"name": "HSE06, without phonons or spin–orbit coupling, but for the values that name the coupling", "program": "our DFT code", "known_error": "In our tests on 25 oxides of early transition metals to which it gave 2 to 4 eV, HSE06 missed the measured gap, mostly an edge of absorption, by 0.4 eV on average, and was usually too wide."}, "notes": ["Real 4f levels can lie within the gap, and absorb light below it.", "Coordinates of k are in the reciprocal axes of the conventional cell.", "The remaining notes are on the crystal's structure and ground state.", "Er is calculated as trivalent, with its 4f electrons held in the core, so their moment and levels are left out. Its PAW file is pslibrary's, regenerated with an added f projector that was set by agreement with VASP.", "The ground state's values with spin–orbit coupling are our DFT code's without it, plus the changes that VASP finds in r²SCAN, since our DFT code can't add it with our PAW files that hold 4f electrons in the core."], "values": {"band_gap_eV": 3.69, "gap_type": "indirect", "valence_top_at": "zone-boundary point k = (0, 0.5, −0.5)", "conduction_bottom_at": "zone-boundary point k = (0.5, 0, −0.5)", "least_direct_gap_eV": 3.94, "least_direct_gap_at": "zone-boundary point k = (0, 0.5, −0.5)", "band_gap_with_spin_orbit_eV": 3.62, "least_direct_gap_with_spin_orbit_eV": 3.86}, "structure": {"cell": {"a": 6.923, "b": 7.189, "c": 10.793, "alpha": 102.31, "beta": 108.38, "gamma": 95.24}, "sites": [["Er", "2i", 0.1238, 0.3349, 0.235], ["Er", "2i", 0.1688, 0.0991, 0.7316], ["W", "2i", 0.2239, 0.8169, 0.133], ["W", "2i", 0.2675, 0.584, 0.6254], ["O", "2i", 0.0906, 0.0091, 0.1858], ["O", "2i", 0.1504, 0.7372, 0.9561], ["O", "2i", 0.1515, 0.6262, 0.1983], ["O", "2i", 0.1575, 0.7782, 0.704], ["O", "2i", 0.1604, 0.5006, 0.4462], ["O", "2i", 0.2295, 0.3906, 0.697], ["O", "2i", 0.4648, 0.3476, 0.3332], ["O", "2i", 0.4937, 0.8922, 0.2034], ["Br", "2i", 0.2354, 0.9866, 0.4786], ["Br", "2i", 0.313, 0.2771, 0.0165]], "relaxed_in": "r²SCAN", "starting_structure": "a calculated one from the Materials Project"}, "ground_state": {"method": "r²SCAN", "program": "our DFT code", "energy_above_hull_meV_per_atom": 0, "band_gap_eV": 2.93, "band_gap_with_spin_orbit_eV": 2.87, "magnetic_order_without_4f_moments": "none"}, "notes_on_the_results": {"notes": ["The gap with spin–orbit coupling is HSE06's, less the 0.07 eV that the coupling takes from the gap in VASP's r²SCAN on this structure. That is only an estimate. The least direct gap with it is estimated in the same way. The coupling can't be added in our DFT code, since our PAW files with 4f electrons in the core are only scalar-relativistic."]}, "run_times": {"this_property": ["Our DFT code, HSE06 single point with band energies (28 atoms, 24 k-points, bands at 4 k-points): 4.2 min on 32 vCPUs (AMD EPYC)."]}}